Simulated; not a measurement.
{"formula": "Rb3Sm2TbTe6", "space_group": "C2/m", "property": "band gap", "method": {"name": "HSE06, without phonons or spin–orbit coupling, but for the values that name the coupling", "program": "our DFT code", "known_error": "In our tests on six semiconductors with 4f electrons in the core, HSE06's gap was narrower than the measured one, mostly an edge of absorption, by 0.35 eV on average and by up to 0.6."}, "notes": ["HSE06's band edges were sought on its k-mesh, at points where the ground state's bands lie at or near their edges, and where its own levels pointed to a narrower gap. So a place that symmetry doesn't fix is usually taken from those bands, and is only rough.", "Real 4f levels can lie within the gap, and absorb light below it.", "Coordinates of k are in the reciprocal axes of the conventional cell.", "The remaining notes are on the crystal's structure and ground state.", "Sm and Tb are calculated as trivalent, with their 4f electrons held in the core, so those moments and levels are left out. Their PAW files are pslibrary's, regenerated with an added f projector that was set by agreement with VASP.", "Sm's empty 4f level may really lie below the conduction band, and narrow the gap.", "The ground state's values with spin–orbit coupling are our DFT code's without it, plus the changes that VASP finds in r²SCAN, since our DFT code can't add it with our PAW files that hold 4f electrons in the core."], "caution": "The crystal's structure or ground state is in some doubt; see the notes after the results.", "structure": {"cell": {"a": 7.854, "b": 13.603, "c": 8.839, "beta": 107.23}, "sites": [["Rb", "2a", 0, 0, 0], ["Rb", "4g", 0, 0.3321, 0], ["Sm", "4h", 0, 0.1665, 0.5], ["Tb", "2d", 0, 0.5, 0.5], ["Te", "4i", 0.2387, 0, 0.7049], ["Te", "8j", 0.2329, 0.3351, 0.7044]], "relaxed_in": "r²SCAN+rVV10", "starting_structure": "a calculated one from the Alexandria database"}, "values": {"band_gap_eV": 1.91, "gap_type": "indirect", "valence_top_at": "Γ", "conduction_bottom_at": "zone-boundary point k = (0, 1, 0)", "least_direct_gap_eV": 2.53, "least_direct_gap_at": "near k = (0, 0.89, 0)", "band_gap_with_spin_orbit_eV": 1.61, "least_direct_gap_with_spin_orbit_eV": 2.42}, "ground_state": {"method": "r²SCAN+rVV10", "program": "our DFT code", "energy_above_hull_meV_per_atom": 0, "band_gap_eV": 1.54, "band_gap_with_spin_orbit_eV": 1.24, "magnetic_order_without_4f_moments": "none"}, "notes_on_the_results": {"notes": ["The gap with spin–orbit coupling is HSE06's, less the 0.30 eV that the coupling takes from the gap in VASP's r²SCAN on this structure. That is only an estimate, and may be too wide, since VASP's band edges weren't searched for. The least direct gap with it is estimated in the same way. The coupling can't be added in our DFT code, since our PAW files with 4f electrons in the core are only scalar-relativistic.", "The remaining notes are on the crystal's structure and ground state.", "The ground state's band edges weren't searched for again with spin–orbit coupling, so its gap with that may be too wide."]}, "run_times": {"this_property": ["Our DFT code, HSE06 single point with band energies (12 atoms, 3×3×3 k-mesh, bands at 9 k-points): 7.7 min on 16 vCPUs (Intel Xeon)."]}}